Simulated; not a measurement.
{"formula": "Ag2P3O9", "space_group": "P6_3/mcm", "property": "lattice thermal conductivity", "of": {"temperature_K": 300}, "method": {"name": "harmonic phonons by finite displacements in r²SCAN", "program": "Our DFT code for the forces and phonopy 4.13 for the interpolation, with our own scripts for the force constants and sums", "known_error": "In our tests of r²SCAN, 11 of 136 crystals with a measured structure had an imaginary mode, and in 7 crystals whose lowest mode was at 20i to 73i cm⁻¹, VASP's lay within 9 cm⁻¹ of it."}, "notes": ["The electrons are smeared by 0.15 eV, which weakens any anomaly that comes from the Fermi surface.", "The k-points can move a metal's low modes far: in our tests a denser mesh raised one by half in one metal, and made a large imaginary one real in another.", "The spectrum is that of this magnetic state, and weak moments that the real metal lacks could hide an instability.", "The remaining notes are on the crystal's structure and ground state.", "Without a U, r²SCAN can turn an insulating oxide or halide with moments into a metal.", "r²SCAN can give a metal moments that are too large, or that the real one lacks, and can choose the wrong order."], "caution": "The crystal's structure or ground state is in some doubt; see the notes after the results.", "values": {"conductivity_W_per_m_K": null}, "structure": {"cell": {"a": 6.63, "c": 9.698}, "sites": [["Ag", "4d", "1/3", "2/3", 0], ["P", "6g", 0.2579, 0, 0.25], ["O", "6g", 0.7821, 0, 0.25], ["O", "12k", 0.3732, 0, 0.1174]], "relaxed_in": "r²SCAN", "starting_structure": "a calculated one from the Alexandria database"}, "ground_state": {"method": "r²SCAN", "program": "our DFT code", "energy_above_hull_meV_per_atom": 3, "magnetic_order": "ferromagnetic", "kind_of_order_is_decided_in_this_method": false}, "notes_on_the_results": {"notes": ["No conductivity was calculated, since the Boltzmann equation needs every phonon to be real.", "There are imaginary modes at 4 of the 4 wavevectors that were calculated. The lowest calculated mode is 67i cm⁻¹ at L. It has 73% of its kinetic energy on O and 24% on P. O moves furthest. So in r²SCAN the crystal would distort at 0 K, but that functional can invent such a mode in a magnetic metal. In our test it gave a stable ferromagnet (hcp Co) a mode of about 250i cm⁻¹ in two codes, where PBEsol has a real one at 266 cm⁻¹. The interpolation between the waves goes down to 114i cm⁻¹, which may be its own error.", "The remaining notes are on the crystal's structure and ground state.", "The magnetic order is undecided, since the lowest states are too close to rank with confidence.", "The Ag ions lie on a symmetry axis and, by a rough count from the net moment, may have their d level partly filled, and no run started from a Jahn–Teller distortion that alternates from ion to ion. So r²SCAN could have missed a gap that needs such a distortion, or an order of the orbitals or charges."]}, "run_times": {"this_property": ["Our DFT code, r²SCAN single point, 77 runs (spin-polarised): from 20 s (28 atoms, 144 k-points) to 6.5 min (56 atoms, 192 k-points) on 16 vCPUs (AMD EPYC), summing to 4.1 h.", "phonopy, phonon spectrum and thermal properties from given force constants (28 atoms): 2 s on 4 vCPUs (Intel Xeon).", "phonopy, phonon density of states from given force constants (28 atoms): 1 s on 4 vCPUs (Intel Xeon).", "Together these used 65 vCPU-hours."]}}